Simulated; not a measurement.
{"formula": "Dy3Sc2S7", "space_group": "C2/m", "property": "orbital make-up of the electronic states", "method": {"name": "r²SCAN, with Löwdin's projections of the states", "program": "our DFT code", "known_error": "In our tests on 61 crystals, our DFT code and VASP agreed within 0.05 eV on a centre and 1 point on a share nine times in ten, but another choice of orbitals often changes a share by 10 to 60% of itself, and typically moves a centre by 0.1 eV, or by 0.3 for an early metal's d and 0.7 for a metal's p."}, "notes": ["Our DFT code projects the states on free atoms' orbitals, made orthogonal by Löwdin's method, and our own script averages over energy, so counts and shares are approximate.", "A shell's centre is the mean energy of the middle 80% of its filled states, over all its element's atoms, and its marks are the means around their 10% and 90% points. Its count includes its share of the bonds, so a formally empty shell has one too.", "Energies are from the Fermi level, and states are counted down to −17 eV. A shell may have gaps between its marks, so its centre is a mean and needn't be a level. Weight in a distant band can pull a mark far out, and the centre too.", "Densities of states are of both spins, and are converged to about 5%, except beside narrow peaks and in dips. Those at the Fermi level are averaged over about 0.1 eV, so beside a steep edge they take in its tail.", "The rest of the states lies in shells that aren't named, such as most elements' outer s, or in no orbital, as between the atoms. Most metals' empty p shells aren't projected on, so their neighbours' counts and shares take in part of that weight.", "The d shells of Dy and Sc are wide enough to take in part of the neighbours' states, so their weight in the filled states and at the Fermi level can be too high.", "The remaining notes are on the crystal's structure and ground state.", "A real form can lie above another if it is made at high pressure or temperature. DFT can also misrank two forms, as r²SCAN puts rutile above anatase, and hcp Co above bcc.", "Dy is calculated as trivalent, with its 4f electrons held in the core, so their moment and levels are left out. Its PAW file is pslibrary's, regenerated with an added f projector that was set by agreement with VASP."], "caution": "The crystal's structure or ground state is in some doubt; see the notes after the results.", "values": {"filled_shells": {"Dy 5d": {"electrons_per_atom": 1.9, "centre_eV": null, "lower_mark_eV": null, "upper_mark_eV": -2.6}, "Sc 3d": {"electrons_per_atom": 1.7, "centre_eV": null, "lower_mark_eV": null, "upper_mark_eV": -0.7}, "S 3p": {"electrons_per_atom": 4.8, "centre_eV": -4.39, "lower_mark_eV": -5.9, "upper_mark_eV": -3.0}}, "states_at_the_fermi_level_per_eV_per_atom": 0.11, "mean_states_per_eV_per_atom_in_ranges_from_the_fermi_level": {"−1.5 to 0 eV": 0.056, "−0.3 to 0 eV": 0.11, "0 to 0.3 eV": 0.24, "0 to 1.5 eV": 0.62}, "shares_at_the_fermi_level_percent": {"Sc 3d": 46, "Dy 5d": 39, "S 3p": 10, "the rest": 6}, "states_at_the_fermi_level_per_eV_per_atom_of_its_element": {"Dy 5d": 0.18, "Sc 3d": 0.31, "S 3p": 0.019}}, "structure": {"cell": {"a": 12.402, "b": 3.732, "c": 11.359, "beta": 105.11}, "sites": [["Dy", "2a", 0, 0, 0], ["Dy", "4i", 0.3034, 0, 0.201], ["Sc", "4i", 0.111, 0, 0.4289], ["S", "2d", 0, 0.5, 0.5], ["S", "4i", 0.033, 0, 0.7766], ["S", "4i", 0.2635, 0, 0.6381], ["S", "4i", 0.3379, 0, 0.9463]], "relaxed_in": "r²SCAN", "starting_structure": "a calculated one from the Materials Project"}, "ground_state": {"method": "r²SCAN", "program": "our DFT code", "energy_above_hull_meV_per_atom": 7, "magnetic_order_without_4f_moments": "none"}, "notes_on_the_results": {"notes": ["Part of Dy 5d lies far down, among the s bands, which pull its lower mark down to −13.9 eV, and can pull its centre too, which comes out at −5.52 eV, so neither is given as a value.", "Part of Sc 3d lies far down, among the s bands, which pull its lower mark down to −10.5 eV, and can pull its centre too, which comes out at −4.37 eV, so neither is given as a value.", "Within 1.5 eV of the Fermi level the density of states, per eV and atom and averaged over about 0.1 eV, is highest (1.12) at the upper end of that range. Unaveraged, it is under 0.002, as in a gap or a very light band, from about −1.97 to −1.07 eV.", "The remaining notes are on the crystal's structure and ground state.", "Another structure of this formula, one built by analogy with a form of Ho₃Sc₂S₇, in space group Cm, lies 7 meV per atom below the crystal."]}, "run_times": {"this_property": ["Our DFT code, r²SCAN single point with density of states (12 atoms, 400 k-points, 1,944-point k-mesh for the density of states): 55 s on 16 vCPUs (AMD EPYC)."]}}